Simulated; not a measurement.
{"formula": "Tl3YPu2Te6", "space_group": "C2/m", "property": "orbital make-up of the electronic states", "method": {"name": "r²SCAN+rVV10, with Löwdin's projections of the states", "program": "our DFT code", "known_error": "In our tests on 61 crystals, our DFT code and VASP agreed within 0.05 eV on a centre and 1 point on a share nine times in ten, but another choice of orbitals often changes a share by 10 to 60% of itself, and typically moves a centre by 0.1 eV, or by 0.3 for an early metal's d and 0.7 for a metal's p."}, "notes": ["Our DFT code projects the states on free atoms' orbitals, made orthogonal by Löwdin's method, and our own script averages over energy, so counts and shares are approximate.", "A shell's centre is the mean energy of the middle 80% of its filled states, over all its element's atoms, and its marks are the means around their 10% and 90% points. Its count includes its share of the bonds, so a formally empty shell has one too.", "Energies are from the valence-band top, and states are counted down to −12 eV, or −17 for Tl 6s, Tl 6p, Y 4d, Pu 6d, Te 5s and Te 5p. A shell may have gaps between its marks, so its centre is a mean and needn't be a level. Weight in a distant band can pull a mark far out, and the centre too.", "In reality the 5f states of Pu are much changed by spin–orbit coupling and by correlation, which are left out, so their figures are only a rough guide.", "The shares of the highest filled and the lowest empty state are means over any states that are degenerate with them. Those within 0.3 eV can differ, since a flatter band nearby can outweigh that state.", "The rest of the states lies in shells that aren't named, such as most elements' outer s, or in no orbital, as between the atoms. Most metals' empty p shells aren't projected on, so their neighbours' counts and shares take in part of that weight.", "The d shells of Y and Pu are wide enough to take in part of the neighbours' states, so their weight in the filled states can be too high.", "These states are calculated without spin–orbit coupling, which would split Te 5p and Tl 6p.", "The remaining notes are on the crystal's structure and ground state.", "A partly filled 5f shell has several states in r²SCAN, and a calculation can end in one that is up to 0.1 eV per atom above the lowest, with another gap and another ranking of the magnetic orders.", "With moments on an open 5f shell, the gap in r²SCAN+rVV10 was typically one to two thirds of HSE06's in our tests, both without spin–orbit coupling, which may narrow them.", "r²SCAN+rVV10 can choose the wrong magnetic order, or give one to a crystal that really has none."], "caution": "The crystal's structure or ground state is in some doubt; see the notes after the results.", "structure": {"cell": {"a": 7.739, "b": 13.554, "c": 8.443, "beta": 108.15}, "sites": [["Tl", "2a", 0, 0, 0], ["Tl", "4g", 0, 0.3314, 0], ["Y", "2d", 0, 0.5, 0.5], ["Pu", "4h", 0, 0.1663, 0.5], ["Te", "4i", 0.2444, 0, 0.7189], ["Te", "8j", 0.2365, 0.3361, 0.7171]], "relaxed_in": "r²SCAN+rVV10", "starting_structure": "a calculated one from the Alexandria database"}, "values": {"filled_shells": {"Tl 6s": {"electrons_per_atom": 1.9, "centre_eV": -4.84, "lower_mark_eV": -5.9, "upper_mark_eV": -1.2}, "Tl 6p": {"electrons_per_atom": 1.0, "centre_eV": null, "lower_mark_eV": null, "upper_mark_eV": -1.5}, "Y 4d": {"electrons_per_atom": 1.8, "centre_eV": null, "lower_mark_eV": null, "upper_mark_eV": -1.1}, "Pu 6d": {"electrons_per_atom": 2.1, "centre_eV": null, "lower_mark_eV": null, "upper_mark_eV": -1.3}, "Pu 5f": {"electrons_per_atom": 5.4, "centre_eV": -0.84, "lower_mark_eV": -1.8, "upper_mark_eV": -0.3}, "Te 5s": {"electrons_per_atom": 1.6, "centre_eV": -10.65, "lower_mark_eV": -11.4, "upper_mark_eV": -9.3}, "Te 5p": {"electrons_per_atom": 4.4, "centre_eV": -2.15, "lower_mark_eV": -3.9, "upper_mark_eV": -1.0}}, "shares_within_0.3_eV_of_the_valence_band_top_percent": {"Pu 5f": 47, "Te 5p": 40, "Tl 6s": 6, "Pu 6d": 3, "Y 4d": 2, "Tl 6p": 1, "Te 5s": 1, "the rest": 1}, "shares_within_0.3_eV_of_the_conduction_band_bottom_percent": {"Pu 5f": 87, "Te 5p": 7, "Pu 6d": 2, "Tl 6p": 2, "Y 4d": 1, "the rest": 1}, "shares_of_the_highest_filled_state_percent": {"Pu 5f": 45, "Te 5p": 38, "Tl 6s": 14, "Te 5s": 1, "Tl 6p": 1}, "shares_of_the_lowest_empty_state_percent": {"Pu 5f": 93, "Tl 6p": 3, "Te 5p": 2, "Pu 6d": 1, "Y 4d": 1, "the rest": 1}}, "ground_state": {"method": "r²SCAN+rVV10", "program": "our DFT code", "energy_above_hull_meV_per_atom": 0, "magnetic_order": "antiferromagnetic"}, "notes_on_the_results": {"notes": ["Part of Tl 6p lies far down, among the s bands, which pull its lower mark down to −10.7 eV, and can pull its centre too, which comes out at −3.88 eV, so neither is given as a value.", "Part of Y 4d lies far down, among the s bands, which pull its lower mark down to −8.7 eV, and can pull its centre too, which comes out at −2.61 eV, so neither is given as a value.", "Part of Pu 6d lies far down, among the s bands, which pull its lower mark down to −10.6 eV, and can pull its centre too, which comes out at −3.62 eV, so neither is given as a value.", "The remaining notes are on the crystal's structure and ground state.", "The ground state's moments on plutonium are the spins alone, without the orbital moments that spin–orbit coupling brings. The real moments on plutonium, and their order, may be quite different, or they may vanish.", "The ground state's band edges weren't searched for again with spin–orbit coupling, so its gap with that may be too wide."]}, "run_times": {"this_property": ["Our DFT code, r²SCAN+rVV10 single point with density of states (24 atoms, 36 k-points, 288-point k-mesh for the density of states, spin-polarised): 8.7 min on 16 vCPUs (Intel Xeon)."]}}